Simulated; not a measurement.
{"property": "capture of carriers at a defect's level", "host": "diamond", "formula": "C", "space_group": "Fd-3m", "defect": "Ru on a site of C", "symbol": "Ru_C", "level": "(+1/0)", "series": ["Capture at the levels of Ru_C in diamond", "Capture at the (+1/0) level of Ru_C in diamond, alone and with a neighbouring defect", "Capture at the (+1/0) level of defects on a site of C in diamond", "Capture at the (+1/0) level of Ru on a group-IV site, in several hosts"], "method": "Every value is calculated by DFT, and not measured, in our plane-wave PAW DFT code. Each is under its method's name: the screened hybrid HSE06; DD-r²SCAN, which is r²SCAN with a share of 1/ε∞ = 0.173 of unscreened exact exchange; the middle-range hybrid HISS; or plain r²SCAN, whose gap is too narrow. The cell has 216 sites, on r²SCAN's lattice, with a shifted 2×2×2 k-mesh and smooth cutoffs centred on 390 eV (HSE06 and HISS) and 450 eV (DD-r²SCAN and r²SCAN). Each charge's start came from a search of many sites, shapes and spins in r²SCAN and HSE06. HSE06 relaxed those starts. To find two states that a downhill path joins, one charge's structure is then given the other charge and relaxed. Each method relaxed both states at those spins, and followed each along the line through the minima, with closed shells kept unpolarised. Lower electronic states were searched for at both minima's structures, and not at the other points. The points take a looser SCF tolerance than the default, which moved a test's energy by under 0.2 meV. Where the carrier leaves its orbital on the defect, the difference of the two curves is extended as a straight line. Levels have Kumagai and Oba's correction (Phys. Rev. B 89, 195205), and count from that method's own band edges. Cross-sections follow Alkauskas, Yan and Van de Walle (Phys. Rev. B 90, 075202), on each method's anharmonic curves. All take HSE06's electron–phonon coupling with the bands within 26 meV of the edge, uncorrected for the cell's charge, and a point charge's Sommerfeld factor at HSE06's harmonic mean mass. That analysis is by our own code. There is no spin–orbit coupling, dispersion term, vibrational entropy or narrowing of the gap by vibrations.", "lab_check": {"result": "This kind missed most of the marks that were set before it was compared with measurements. Only its levels passed. The figures are HSE06's, mostly for Si, Ge and GaN, and no gate oxide or silicon nitride was checked.", "levels": "Passed in HSE06 and DD-r²SCAN, and missed in the other two. 55 of 57 were found, and missed by 0.13 eV on average (10% of the gap), and by up to 0.67. DD-r²SCAN's missed by 0.13, HISS's by 0.18 and r²SCAN's by 0.28. Differences within a host missed by 0.14 eV, which is 90% of their mean size, though those over 0.2 eV had the right sign in 93% of pairs. The only three in oxides (Ga₂O₃ and ZnO) were all about 0.4 eV too shallow (34 to 71% of their depth). HSE06's gaps of GaN and AlN are 8% too narrow, and the other hybrids' 5 to 16% too wide. Oxides' gaps may be further off.", "relaxation_energies": "Missed. 20 were too large by 0.17 eV on average (53% of the measured mean), as an offset and not a factor, and the other hybrids' were larger still. In GaN about 0.07 eV of that comes from how the measured ones are defined. Changes within a host were good to 28%, and those over 0.1 eV had the right sign in 96% of pairs. Ten phonon energies were 37% too low, largely as they leave out the ions beyond the cell.", "light": "Missed. All 16 energies were too low, by 0.45 eV on average (17%; DD-r²SCAN's missed by 12% and HISS's by 11%) and by up to 1.3 in ZnO, though changes over 0.2 eV within a host all had the right sign. Ten widths in GaN were within 11% on average, but their order was unreliable.", "cross_sections": "Missed badly. 30 of 44 got a value. The 16 that release under three times their relaxation energy were off by a median factor of 10, and by up to 10⁵. The other 14 were off by a median factor of about 6,000, and by up to 10¹⁰ or more, nearly all too low, as were all 7 at attractive centres.", "barriers": "Missed. The cross-sections' own had a value for only 11, which missed by 0.02 eV on average, or as much as their size. Of the 16 classical barriers on the curves, 8 were under 0.1 eV, and the rest were 0.12 to 2.3 eV. So a high barrier or a small cross-section here doesn't show that the real capture is slow."}, "known_error": "A random sample, of 69 levels of 25 defects, was repeated in HSE06 in a cell about twice as large, at one k-point. In gaps over 2 eV the levels moved by 0.3% of the gap on average, the relaxation energies by 1.5% of their mean and the barriers by 5% of theirs. In narrower gaps those were 1.3%, 7% and 27%, the last mostly in a few cases. Cross-sections typically moved under twofold, but at worst by over 10⁵ (in Ge). By the later, fuller set of those repeats, about one in nine distances between the minima, and one in seven Huang–Rhys factors, moved by 10% or more. Searching 26 crossings in all coordinates changed their barriers by about 20% of their mean, and lowered 5 by over 0.1 eV. In a small cell, VASP's HSE06 repeated 172 sums of the two relaxation energies to 0.3% of their mean in the wider gaps, and to 0.5% in the narrower. In one more it ended in another electronic state, and was 55% higher. A barrier that rests on an extended curve is rough. Searching 47 defects again, with three times the random moves, found a state that was over 0.1 eV lower at 5 of their 154 stable charges (3%), all in oxides.", "definitions": "Q is the mass-weighted distance along the straight line from the higher charge's minimum (x = 0) to the lower's (x = 1). A charge's relaxation energy is its energy at the other's structure above its own minimum. Its phonon energy is from the cell's curvature along Q about that minimum, and its Huang–Rhys factor counts the phonons in its relaxation. A barrier on the curves is the least classical energy at which the two states meet, with the carrier at its band's edge. Tunnelling or a crossing off the line can make a real activation energy far lower, and a repulsive centre's field adds to it. Marcus's is (released − λ)²/4λ, for the mean relaxation energy λ, where the two are within twofold. A capture is inverted if it releases more than the final charge's relaxation energy. Light's energies are vertical ones, between the level and that band's edge. They're given where they lie in the gap and both charges keep the carrier on the defect, and don't show that it glows. A width is at half height, for a Gaussian. It takes one vibration along the line for all those in the cell, and so is narrower than they would give wherever soft and stiff ones both take part. A cross-section is for direct capture by many phonons alone, into one final structure, and is the coefficient over √(3kT/m), with the density-of-states mass. It leaves out capture through excited or hydrogen-like states, other vibrations, Auger capture and light, so a real one can be far larger. The carrier is taken to be in its band, though many oxides trap holes by themselves. A host's atom between the sites, with an empty site beside it, has sometimes just swung aside by about 1 Å, with its bonds whole. A small v is a vacancy.", "notes_with_values_in_HSE06_unless_they_name_another_method": ["Some of these results are doubtful; see the notes after them."], "band_gap_eV": {"HSE06": 5.29, "DD-r²SCAN": 5.59, "HISS": 6.02, "r²SCAN": 4.36}, "level_above_valence_band_eV": {"HSE06": 0.09, "DD-r²SCAN": 0.23, "HISS": 0.42, "r²SCAN": -0.31}, "distance_between_the_minima_u½Å": {"HSE06": 0.23, "DD-r²SCAN": 0.22, "HISS": 0.2, "r²SCAN": 0.24}, "longest_move_of_an_atom_Å": {"HSE06": 0.02, "DD-r²SCAN": 0.02, "HISS": 0.02, "r²SCAN": 0.02}, "states": [{"charge": 1, "net_spin_μB": 1, "structure_in_HSE06": "One Ru lies on a 4-fold site of C, with 12 C at 1.82 to 2.58 Å. Only an atom's twelve nearest neighbours are counted, and others may be as near as the last.", "relaxation_energy_eV": {"HSE06": 0.05, "DD-r²SCAN": 0.05, "HISS": 0.05, "r²SCAN": 0.05}, "phonon_energy_meV": {"HSE06": 93, "DD-r²SCAN": 97, "HISS": 101, "r²SCAN": 87}, "Huang_Rhys_factor": {"HSE06": 0.57, "DD-r²SCAN": 0.55, "HISS": 0.48, "r²SCAN": 0.59}}, {"charge": 0, "net_spin_μB": 0, "structure_in_HSE06": "One Ru lies on a 4-fold site of C, with 12 C at 1.81 to 2.58 Å. Only an atom's twelve nearest neighbours are counted, and others may be as near as the last.", "relaxation_energy_eV": {"HSE06": 0.06, "DD-r²SCAN": 0.06, "HISS": 0.05, "r²SCAN": 0.07}, "phonon_energy_meV": {"HSE06": 101, "DD-r²SCAN": 104, "HISS": 107, "r²SCAN": 98}, "Huang_Rhys_factor": {"HSE06": 0.61, "DD-r²SCAN": 0.59, "HISS": 0.51, "r²SCAN": 0.67}}], "electron_capture": {"reaction": "Ru_C(+1) + e⁻ → Ru_C(0)", "centre": "attractive", "energy_released_eV": {"HSE06": 5.2, "DD-r²SCAN": 5.36, "HISS": 5.6, "r²SCAN": 4.67}, "barrier_on_the_curves_eV": {"HSE06": "over 2.5", "DD-r²SCAN": "over 2.5", "HISS": "over 2.5", "r²SCAN": "over 2.5"}, "Marcus's_barrier_eV": {"HSE06": "over 2.5", "DD-r²SCAN": "over 2.5", "HISS": "over 2.5", "r²SCAN": "over 2.5"}, "emitted_light_eV": {"HSE06": 5.14, "DD-r²SCAN": 5.3, "HISS": 5.54}, "its_width_at_0_K_eV": {"HSE06": 0.19, "DD-r²SCAN": 0.19, "HISS": 0.18}, "absorbed_light_that_frees_the_carrier_eV": {"HSE06": 5.26, "DD-r²SCAN": 5.41, "HISS": 5.65}, "doubts_on_the_cross_section": "In HSE06 the capture releases over three times its relaxation energy, where one vibration gives far too little, and other routes usually take over. The coupling is that of one of several orbitals of nearly the same energy, so the carrier's own may differ. An attractive centre often captures much faster through its hydrogen-like states.", "direct_multiphonon_cross_section_at_300_K_cm²": {"HSE06": "under 1e-24", "DD-r²SCAN": "under 1e-24", "HISS": "under 1e-24", "r²SCAN": "under 1e-24"}, "in_HSE06": {"coupling_eV_per_u½Å": 0.042, "coupling_taken_at": "Ru_C(0)", "Sommerfeld_factor_at_300_K": 17.0}}, "hole_capture": {"reaction": "Ru_C(0) + h⁺ → Ru_C(+1)", "centre": "neutral", "energy_released_eV": {"HSE06": 0.09, "DD-r²SCAN": 0.23, "HISS": 0.42, "r²SCAN": -0.31}, "barrier_rests_on_an_extended_curve_in": "HISS", "barrier_on_the_curves_eV": {"HSE06": 0.01}, "Marcus's_barrier_eV": {"HSE06": 0.01, "DD-r²SCAN": 0.12, "HISS": 0.66, "r²SCAN": 0.58}, "emitted_light_eV": {"DD-r²SCAN": 0.17, "HISS": 0.37}, "its_width_at_0_K_eV": {"HISS": 0.16}, "absorbed_light_that_frees_the_carrier_eV": {"HSE06": 0.15, "DD-r²SCAN": 0.29, "HISS": 0.47}, "doubts_on_the_cross_section": "The coupling along the line is very weak, as it is where symmetry forbids it, so other vibrations, or a band just past the edge, may carry the capture.", "direct_multiphonon_cross_section_at_300_K_cm²": {"HSE06": 7.4e-21, "DD-r²SCAN": 4.4e-21, "HISS": 2.7e-22, "r²SCAN": "under 1e-24"}, "its_range_among_the_hybrids_in_decades": 1.4, "in_HSE06": {"coupling_eV_per_u½Å": 0.0002, "coupling_taken_at": "Ru_C(+1)", "Sommerfeld_factor_at_300_K": 1.0, "coefficient_at_300_K_cm³_per_s": 1.1e-13, "cross_section_cm²": {"150 K": 1e-20, "450 K": 6.1e-21}, "its_activation_energy_near_300_K_eV": -0.01}}, "agreement_between_methods": {"the_level_lies": {"in the gap's lower half": "HSE06, DD-r²SCAN and HISS", "outside the gap": "r²SCAN"}, "the_lower_barrier_on_the_curves_is": {"the hole's": "HSE06, DD-r²SCAN, HISS and r²SCAN"}, "the_electron's_capture_is": {"inverted": "HSE06, DD-r²SCAN, HISS and r²SCAN"}, "the_hole's_capture_is": {"inverted": "HSE06, DD-r²SCAN and HISS", "not inverted": "r²SCAN"}, "range_of_λ_among_the_hybrids_as_percent_of_its_mean": 10}, "atoms_in_HSE06": {"orbital_that_takes_the_carrier": "By Löwdin's projections at x = 0.5 and one k-point, which can make like atoms differ, it has 79% on Ru1 (mostly d), and 1% on the half of the atoms that is furthest from the defect.", "bonds_and_near_distances_that_change_most_Å_from_+1_to_0": ["C5–Ru1 2.568 → 2.579", "C7–Ru1 2.568 → 2.579", "C6–Ru1 2.568 → 2.579", "C8–Ru1 2.568 → 2.579", "C9–C5 1.533 → 1.522", "C6–C10 1.533 → 1.522"], "columns": "atom | place at x = 0, in Å from the defect's middle | move to x = 1, in Å | moments at x = 0 and 1, in μB", "nearest_atoms": ["Ru1 | 0.00 0.00 0.00 | 0.00 0.00 0.00 | 0.75 0.00", "C1 | 1.06 -1.04 -1.04 | -0.02 0.00 0.00 | 0.01 0.00", "C2 | -1.06 -1.04 1.04 | 0.02 0.00 0.00 | 0.01 0.00", "C3 | -1.06 1.04 -1.04 | 0.02 0.00 0.00 | 0.01 0.00", "C4 | 1.06 1.04 1.04 | -0.02 0.00 0.00 | 0.01 0.00", "C5 | -0.01 -1.82 1.82 | -0.01 -0.01 0.01 | 0.02 0.00", "C6 | -0.01 1.82 -1.82 | -0.01 0.01 -0.01 | 0.02 0.00", "C7 | 0.01 -1.82 -1.82 | 0.01 -0.01 -0.01 | 0.02 0.00", "C8 | 0.01 1.82 1.82 | 0.01 0.01 0.01 | 0.02 0.00", "C9 | -0.90 -2.70 2.70 | 0.00 -0.01 0.01 | 0.01 0.00", "C10 | -0.90 2.70 -2.70 | 0.00 0.01 -0.01 | 0.01 0.00"]}, "curves_in_HSE06": {"columns": "x | Q in u½Å | the cell's energy in eV above its own minimum, of Ru_C(+1) | of Ru_C(0). Brackets mark a point that the curve leaves out, as one charge's electrons are changing their state there or before it, and a dash one that wasn't obtained.", "points": ["-7.04 | -1.60 | 2.594 | 3.720", "-5.15 | -1.17 | 1.398 | 2.226", "-3.37 | -0.77 | 0.600 | 1.146", "-1.63 | -0.37 | 0.140 | 0.421", "0.00 | 0.00 | 0.000 | 0.062", "0.50 | 0.11 | 0.013 | 0.015", "1.00 | 0.23 | 0.053 | 0.000", "2.50 | 0.57 | 0.332 | 0.143", "4.07 | 0.92 | (0.806) | 0.605", "5.65 | 1.28 | – | 1.404", "7.30 | 1.66 | – | 2.604"]}, "host_crystal": {"primitive_cell_Å": ["0.0000 1.7799 -1.7799", "-1.7799 -1.7799 0.0000", "0.0000 1.7799 1.7799"], "supercell_matrix": [[-3, 0, 3], [-3, 0, -3], [-3, -6, -3]], "nearest_image_Å": 10.7, "means_over_directions_in_r²SCAN": {"optical_permittivity": 5.78, "static_permittivity": 5.78}, "masses_of_one_band_and_valley_in_HSE06": {"electron": {"density_of_states": 0.48, "harmonic_mean": 0.37}, "hole": {"density_of_states": 0.61, "harmonic_mean": 0.33}}}, "notes_on_the_results": {"notes_with_values_in_HSE06_unless_they_name_another_method": ["In r²SCAN the level lies outside the gap, so one of the two charges would give up its carrier to a band."]}, "run_times": ["HSE06 relaxation and search for lower electronic states in our DFT code, 3 runs (216 atoms): 19 to 28 s each on one H200.", "HSE06 in our DFT code: both charges' relaxations, the points of both curves, and the searches for lower electronic states (216 atoms): 144 s on one H200.", "HSE06 relaxation of the perfect supercell, and band edges in the primitive cell, in our DFT code (216 atoms): 9 s on one H200.", "HSE06 electron–phonon couplings with the band edges in our DFT code (216 atoms): 100 s on one H200.", "DD-r²SCAN in our DFT code: both charges' relaxations, the points of both curves, and the searches for lower electronic states (216 atoms): 220 s on one H200.", "DD-r²SCAN relaxation of the perfect supercell, and band edges in the primitive cell, in our DFT code (216 atoms): 23 s on one H200.", "HISS in our DFT code: both charges' relaxations, the points of both curves, and the searches for lower electronic states (216 atoms): 202 s on one H200.", "HISS relaxation of the perfect supercell, and band edges in the primitive cell, in our DFT code (216 atoms): 27 s on one H200.", "r²SCAN in our DFT code: both charges' relaxations, the points of both curves, and the searches for lower electronic states (216 atoms): 1,328 s on 32 vCPUs (Intel Xeon).", "r²SCAN relaxation of the perfect supercell, and band edges in the primitive cell, in our DFT code (216 atoms): 22 s on 32 vCPUs (AMD EPYC)."]}